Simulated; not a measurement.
{"formula": "Au3GaBi2", "space_group": "Imm2", "property": "optical response and colour of a metal", "method": {"name": "r²SCAN", "program": "dft", "known_error": "In our tests on 21 metals, its reflectance near 633 nm missed the measured one by 4 percentage points in the median, but by 19 to 28 in copper, TiN and AuAl₂, and in an earlier test by 38 in VN."}, "notes": ["The spectrum is that of independent particles, without local fields or spin–orbit coupling. The free electrons' damping isn't calculated, but taken as 0.1 eV. The transitions between bands are smeared by 0.1 eV, and their lifetimes, which would smooth peaks and dips, are left out.", "A reflectance is a flat surface's at normal incidence, and the colour is that of its mirror reflection in daylight. They and ε are means over polarisations. The film is free-standing and has that mean ε, and the sunlight is AM1.5G. The sphere is far smaller than the wavelength, and a value for a range is a mean over photon energy.", "r²SCAN puts the filled d bands of Au too high, so any transitions from them begin too low, in a true metal by some tenths of an eV.", "The lowest plasmon is taken as the first energy at which ε₁ rises through zero with an ε₂ under 2, or under 5 if that zero is sharp. The strongest peak of energy loss can lie far higher. Over 8 eV ε₁ often grazes zero, so the plasmon can be many eV wide, and another zero could have counted. Its energy hasn't been tested against measurement."], "structure": {"cell": {"a": 4.06, "b": 15.522, "c": 4.255}, "sites": [["Au", "2a", 0, 0, 0], ["Au", "4d", 0, 0.3756, 0.2845], ["Ga", "2b", 0, 0.5, 0.8787], ["Bi", "4d", 0, 0.1784, 0.3054]], "relaxed_in": "r²SCAN", "starting_structure": "a calculated one from the Alexandria database"}, "values": {"unscreened_plasma_energy_of_free_electrons_eV": 6.45, "least_unscreened_plasma_energy_over_polarisations_eV": 5.89, "polarisation_of_plasmon_and_onset": "along a", "lowest_plasmon_eV": 11.09, "interband_onset_eV": null, "reflectance_percent": {"450 nm": 72, "550 nm": 72, "633 nm": 75, "650 nm": 75}, "permittivity_at_633_nm": {"ε1": -23, "ε2": 29}, "interband_ε2": {"0.5 eV": 77, "0.75 eV": 57, "1 eV": 52, "1.25 eV": 58, "1.5 eV": 47, "2 eV": 26, "3 eV": 12, "5 eV": 4.8}, "plasmonic_quality_−ε1/ε2_at_633_nm": 0.78, "colour_CIELAB": {"L*": 88, "a*": 2, "b*": 0, "C*": 2}, "sunlight_absorbed_by_an_opaque_piece_percent": 25, "daylight_through_a_10_nm_film_percent": 15, "width_of_hyperbolic_range_eV": 0.0, "absorption_of_a_small_sphere_in_water_um2_per_um3": {"400 to 700 nm": 9.8, "700 to 1350 nm": 2.6}, "mean_interband_ε2_from_800_to_2500_nm": 56}, "ground_state": {"method": "r²SCAN", "program": "dft", "energy_above_hull_meV_per_atom": 68, "magnetic_order": "none"}, "notes_on_the_results": {"notes": ["The free electrons' plasma energy is 6.45 eV (6.8 along a, 5.9 along b and 6.6 along c). The plasmon is given for light polarised along a, where the crystal conducts best. With the transitions between bands, the lowest plasmon lies at 11.09 eV, where that polarisation's ε₁ rises through zero and ε₂, with the free electrons' part, is 1.3.", "For light polarised along a, the ε₂ of the transitions between bands is already over 1 at 0.3 eV, the lowest energy that is looked at, so no onset is given. A clear window, in which it stays under 1 just above the plasmon, is looked for only where the plasmon lies under 5 eV.", "At 633 nm, depending on the polarisation, it reflects 75% along a, 78% along b and 74% along c, a contrast of 4 points.", "The absorption of a small sphere of it in water has no strong, clear peak between 0.5 and 5 eV, but rises to 112 μm² per μm³ by 5 eV. The sphere's plasmon needs ε₁ near −3.5 and a small ε₂."]}, "run_times": {"this_property": ["r²SCAN single point with independent-particle optics (6 atoms, 480 k-points, 240-point k-mesh for the optics, 91 bands, k·p interpolation between the k-points): 81 s on 4 vCPUs (AMD EPYC)."]}}